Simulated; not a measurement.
{"formula": "Mn3Ni9Ga4", "space_group": "P4/mmm", "property": "magnetocrystalline anisotropy and orbital moments", "method": {"name": "r²SCAN with spin–orbit coupling, in the projected form, by second variation, summed by tetrahedra, without the spins' canting", "program": "dft", "known_error": "On 20 ferromagnetic metals in our tests, given their measured structures and orders, it had the measured easy direction for 16 and the anisotropy constant within a factor of two for 10, but another order can reverse its sign. r²SCAN has no unique form for spins that can tilt. On 60 random magnets with small cells, in the DFT code but with smearing, older PAW data and coarser k-meshes, the spin–orbit part in its multicollinear form, which we trust less, differed from the projected form's by a median of 21%, and had the other sign for 6."}, "notes": ["The anisotropy is for 0 K, and includes the dipolar energy. We haven't tested the orbital moments against measurements.", "An element's sites are numbered as they come in the structure.", "The remaining notes are on the crystal's structure and ground state.", "r²SCAN can give a metal moments that are too large, or that the real one lacks, and can choose the wrong order."], "values": {"anisotropy_constant_MJ_per_m3": -0.35, "anisotropy_energy_meV_per_magnetic_atom": -0.034, "easy_plane_at_right_angles_to": "c", "direction_is_clear_of_the_k_point_error": true, "field_that_turns_it_out_of_the_plane_T": 0.92, "spin_magnetisation_T": 0.95, "orbital_moments_μB": {"spins along c": {"Mn1": 0.017, "Mn2": 0.017, "Ni1": 0.032, "Ni2": 0.034, "Ga2": -0.003, "Ga3": -0.002}, "spins along a": {"Mn1": 0.016, "Mn2": 0.016, "Ni1": 0.04, "Ni2": 0.024, "Ga2": 0.0, "Ga3": -0.001}}}, "structure": {"cell": {"a": 5.39, "c": 6.478}, "sites": [["Mn", "1a", 0, 0, 0], ["Mn", "2e", 0, 0.5, 0.5], ["Ni", "1c", 0.5, 0.5, 0], ["Ni", "8r", 0.2544, 0.2544, 0.2476], ["Ga", "1b", 0, 0, 0.5], ["Ga", "1d", 0.5, 0.5, 0.5], ["Ga", "2f", 0, 0.5, 0]], "relaxed_in": "r²SCAN", "starting_structure": "a calculated one from the Materials Project"}, "ground_state": {"method": "r²SCAN", "program": "dft", "energy_above_hull_meV_per_atom": 7, "magnetic_order": "ferromagnetic"}, "notes_on_the_results": {"notes": ["Spin–orbit coupling is added to the collinear state by second variation. In r²SCAN the spin moments within atomic spheres are Mn1 3.62, Mn2 3.62, Ni1 0.57, Ni2 0.54, Ga1 −0.05, Ga2 −0.05 μB. The magnetic atoms are taken to be those of Mn1, Mn2, Ni1 and Ni2.", "The spins lie in the plane at right angles to c. Along c they cost 0.0341 meV per magnetic atom more, so K = −0.349 MJ/m³, to within about 0.010 from the k-points and how they are summed.", "In meV per magnetic atom, the energy along a less that along c is made of −0.0371 from spin–orbit coupling in second variation with smearing, +0.0004 from removing the smearing and +0.0025 from the dipolar fields between the atoms (without a sample's shape). Half the change in each element's spin–orbit energy is Mn −0.0110, Ni −0.0222, Ga −0.0046. That splits what two elements cause together equally between them, and would add up to the first part if second order were exact.", "Orbital moments are means over a site's atoms, projected on orthogonalised (Löwdin) atomic orbitals, in second variation, and positive where parallel to the atom's spin.", "As a magnet it has no easy axis, and so no magnetic hardness.", "The dipolar part is summed over the spin density of the run without spin–orbit coupling. It leaves out each atom's field on itself, taking an atom to be all the points that lie nearest to it. With touching spheres as the atoms, it would be +0.0026 meV per magnetic atom, in place of +0.0025.", "In its projected form, r²SCAN sees the spin density only along the direction that is being tested, so a tilt of the spins away from that direction has no exchange field. Symmetry lets the spins cant when they lie along some of these directions. The projected form leaves out the energy of that canting, which can exceed the whole anisotropy, and reverse its sign.", "The finest k-mesh has 1,728 points. The directions' energies are summed on it by tetrahedra, which have no smearing but converge more slowly with the k-mesh. The density, the spin and orbital moments and the elements' shares have a Gaussian smearing of 0.1 eV. The PAW data and the cutoff, of 528 eV, are the defaults of the DFT code."]}, "run_times": {"this_property": ["r²SCAN single point (16 atoms, 216 k-points, spin-polarised): 84 s on 4 vCPUs (Intel Xeon).", "NumPy and SciPy, dipolar sum over the spin density: 20 s on 4 vCPUs (Intel Xeon).", "r²SCAN single point with force-theorem magnetic anisotropy, continued from the converged state (16 atoms, 216 k-points, 1,728-point k-mesh for the non-self-consistent bands, spin-polarised): 16 min on 4 vCPUs (Intel Xeon).", "Together these used 70 vCPU-minutes."]}}